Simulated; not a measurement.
{"formula": "SrAg2ZnGa", "space_group": "Imm2", "property": "relaxed structure and formation energy", "method": {"name": "r²SCAN", "program": "dft", "known_error": "On alloys and other crystals with few anions or none in our tests, it missed measured formation enthalpies by 0.05 eV per atom and volumes by 1.5% on average. Its competing phases and elements may have used any of our builds. Put on one zero, their energies agreed within 0.13 meV per atom in nine of ten, but about one magnetic run in fifty ended in another state."}, "notes": ["A learned potential took the relaxation's first steps, and DFT finished it. No distortion of lower symmetry was looked for, except any that an order of spins or orbitals brings, so the crystal may be unstable against one.", "The hull is built from a list of measured and predicted phases of these elements, in the same method. Most of those were relaxed by a learned potential and then loosely by DFT, which in a few left the potential's cell as it was.", "In our tests the cohesive energies of 22 transition metals missed by 0.4 eV per atom on average, and a compound carries its elements' errors in proportion.", "The states at the Fermi level are averaged over about 0.1 eV.", "A label such as Ag1 counts that element's sites, in the structure's order.", "The formation energy is relative to fcc Sr (ferromagnetic in r²SCAN, unlike the real metal; the moments lower that metal by about 8 meV per Sr atom), fcc Ag, hcp Zn and α-Ga.", "Our list of phases has no other structure of this formula, so none was compared."], "values": {"formation_energy_eV_per_atom": -0.249, "energy_above_hull_meV_per_atom": 69, "cohesive_energy_eV_per_atom": 2.62, "band_gap_eV": 0.0, "states_at_fermi_level_per_eV_per_atom": 0.4, "unenhanced_sommerfeld_coefficient_mJ_per_K2_per_mol_of_atoms": 0.93, "density_g_per_cm3": 6.67, "volume_Å3_per_atom": 21.84, "magnetic_order": "none", "dimensions_of_bonding": 3, "is_polar": true, "nearest_neighbours_Å": {"Ag–Zn": 2.58, "Zn–Ga": 2.61, "Sr–Ag": 3.4}, "neighbours": {"Sr": "8 Ag (4 at 3.40, 2 at 3.46 and 2 at 3.59 Å), 4 Zn at 3.44 Å and 4 Ga (2 at 3.51 and 2 at 3.54 Å)", "Ag1": "1 Zn at 2.59 Å, 2 Ga at 2.70 Å, 2 Ag at 2.74 Å and 4 Sr at 3.40 Å", "Ag2": "2 Zn at 2.58 Å, 2 Ag at 2.74 Å, 4 Ga at 3.17 Å and 4 Sr (2 at 3.46 and 2 at 3.59 Å) [distorted cuboctahedron]", "Zn": "3 Ag (2 at 2.58 and 1 at 2.59 Å), 2 Ga at 2.61 Å and 4 Sr at 3.44 Å", "Ga": "2 Zn at 2.61 Å, 6 Ag (2 at 2.70 and 4 at 3.17 Å) and 4 Sr (2 at 3.51 and 2 at 3.54 Å) [distorted cuboctahedron]"}, "lowest_mixture_of_other_formulas": [{"formula": "SrAg5", "space_group": "P6/mmm", "share_of_atoms": 0.425, "formation_energy_eV_per_atom": -0.181, "structure_is_from": "the Materials Project"}, {"formula": "SrGa2", "space_group": "P6/mmm", "share_of_atoms": 0.3, "formation_energy_eV_per_atom": -0.602, "structure_is_from": "the Materials Project"}, {"formula": "Sr4Zn51", "space_group": "R-3", "share_of_atoms": 0.191, "formation_energy_eV_per_atom": -0.219, "structure_is_from": "the Materials Project"}, {"formula": "Sr2Ag6Zn3", "space_group": "R-3c", "share_of_atoms": 0.084, "formation_energy_eV_per_atom": -0.226, "structure_is_by_analogy": true}], "energy_above_that_mixture_meV_per_atom": 69}, "structure": {"cell": {"a": 4.473, "b": 4.478, "c": 10.904}, "sites": [["Sr", "2a", 0, 0, 0], ["Ag", "2a", 0, 0, 0.387], ["Ag", "2b", 0, 0.5, 0.242], ["Zn", "2a", 0, 0, 0.6243], ["Ga", "2b", 0, 0.5, 0.7481]], "relaxed_in": "r²SCAN", "before_relaxation": {"source": "a calculated one from the Alexandria database", "space_group": "Imm2", "cell": {"a": 4.447, "b": 4.538, "c": 11.198}, "sites": [["Sr", "2a", 0, 0, 0], ["Ag", "2a", 0, 0, 0.3881], ["Ag", "2b", 0, 0.5, 0.2439], ["Zn", "2a", 0, 0, 0.6213], ["Ga", "2b", 0, 0.5, 0.7461]]}}, "notes_on_the_results": {"notes": ["No lower state came from starting with parallel spins."]}, "run_times": {"relaxation_and_ground_state": ["The learned potential PET-MAD, first guess at the structure, which DFT may not use (5 atoms): 11 s on 4 vCPUs (AMD EPYC).", "r²SCAN single point, 5 runs (5 atoms): from 7 s (288 k-points, light settings) to 26 s (864 k-points) on 4 vCPUs, summing to 69 s.", "r²SCAN relaxation (5 atoms, 432 k-points, 5 steps): 21 s on 4 vCPUs (Intel Xeon).", "r²SCAN relaxation (5 atoms, 864 k-points, 6 steps): 12 s on 16 vCPUs (AMD EPYC).", "r²SCAN single point with band energies (5 atoms, 392 k-points, bands at 327 k-points): 32 s on 4 vCPUs (AMD EPYC).", "Together these used 12 vCPU-minutes."]}}